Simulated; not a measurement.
{"formula": "KSnAs", "space_group": "P6_3mc", "property": "spin–orbit splittings at the band edges", "method": {"name": "r²SCAN with spin–orbit coupling", "program": "dft", "known_error": "In our tests on 11 semiconductors with no atom heavier than tellurium, r²SCAN's split-off energies were typically 5% under the measured ones (in Carrier and Wei, arXiv:cond-mat/0403409), while its gaps are usually too narrow, and its spin splittings have had only one test against measurement (Sakano et al., arXiv:1205.3005)."}, "notes": ["The bands, and so the gap, were made self-consistent with spin–orbit coupling, with no atom moved.", "Coordinates of k are in the reciprocal axes of the conventional cell."], "caution": "The crystal's structure or ground state is in some doubt; see the notes after the results.", "structure": {"cell": {"a": 4.115, "c": 12.682}, "sites": [["K", "2b", "1/3", "2/3", 0], ["Sn", "2a", 0, 0, 0.2181], ["As", "2b", "1/3", "2/3", 0.3221]], "relaxed_in": "r²SCAN+rVV10", "starting_structure": "a measured one from the Crystallography Open Database"}, "values": {"r²SCAN_gap_without_the_coupling_eV": 0.76, "r²SCAN_gap_with_the_coupling_eV": 0.71, "valence_top_at": "near k = (0.04, 0, 0)", "conduction_bottom_at": "Γ", "valence_spin_splitting_meV": 50, "conduction_spin_splitting_meV": 7, "conduction_spin_splitting_coefficient_α_eV_Å": 0.56}, "measured": ["Measured: band gap 0.65 eV (powder, diffuse reflectance).", "Measured: optical gap 0.65 eV (from a Tauc plot for an indirect gap, at an unstated temperature, by diffuse reflectance)."], "ground_state": {"method": "r²SCAN+rVV10", "program": "dft", "energy_above_hull_meV_per_atom": 0, "magnetic_order": "none"}, "notes_on_the_results": {"notes": ["Without the coupling, neither edge is a threefold level that lies clear of the other bands, so no split-off energy is given.", "Spins at the valence edge: the band's two branches lie 50 meV apart. The edge lies 0.074 Å⁻¹ from Γ, where time reversal makes them meet, and 34 meV higher than the band there. The mean of the two branches is higher at the edge too, and without the coupling the edge already lies 0.09 Å⁻¹ from Γ. So it has been moved by something besides the splitting, and no linear coefficient describes it. Close to Γ the band's branches part by 2αk, with α of 0.59 eV Å across [0 0 1] and next to nothing along it, which doesn't count as the edge's.", "Spins at the conduction edge: the band's two branches lie 6.9 meV apart. The edge lies 0.006 Å⁻¹ from Γ, where time reversal makes them meet, and 2.0 meV lower than the band there. Near Γ they part by 2αk, with a linear coefficient α of 0.56 eV Å across [0 0 1] and next to nothing along it. The spins circle round the point at right angles to k, in Rashba's pattern. Their component along any one axis makes up at most 50% of their squared length, with each direction of k weighted by its splitting squared. Rashba's pattern makes up 100% of the spins' squared length, with the same weights.", "The remaining notes are on the crystal's structure and ground state.", "At its size, the gap in r²SCAN+rVV10 is typically 20 to 40% too narrow, by our tests, and can be under half the real one."]}, "run_times": {"this_property": ["r²SCAN single point, 2 runs (6 atoms): 7 s (72 k-points) and 8 s (243 k-points) on 4 vCPUs (AMD EPYC).", "r²SCAN single point with band energies, 2 runs (6 atoms, 192 k-points): 9 s (bands at 13 k-points) and 16 s (bands at 87 k-points) on 4 vCPUs (AMD EPYC).", "r²SCAN+SOC single point with band energies (6 atoms, 147 k-points, with a search for the band edges over many further k-points): 17 s on 16 vCPUs (AMD EPYC).", "Together these used 7.2 vCPU-minutes."]}}